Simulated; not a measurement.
{"formula": "AgScP2S6", "space_group": "P-31c", "property": "vacancy", "of": {"defect": "P vacancy", "charge": 0}, "method": {"name": "r²SCAN+rVV10 supercell, relaxed in a fixed cell", "program": "dft", "known_error": "In 25 pure metals the vacancy's energy was 0.3 eV from the measured one on average and up to 1.1 eV off, and five vacancies other than O's in compounds with a gap were 0.2 to 1.1 eV too low; no alloy or metallic compound was checked, and of magnetic compounds only two oxides, whose O vacancies were 0.3 and 0.9 eV too high."}, "notes": ["It is in a supercell of 60 atoms that repeats every 10.7 Å.", "In the compound the chemical potential of P is at most its element's, and wherever it is lower, the vacancy costs less by as much.", "Only the neutral defect was calculated, though in a crystal with a gap a charged one may cost less.", "The remaining notes are on the crystal's structure and ground state.", "r²SCAN+rVV10 puts Cu's and Ag's filled d levels too high, so such a compound's gap is typically 0.6 to 1.1 eV too narrow, and can close."], "values": {"formation_energy_with_its_atom_put_in_its_element_eV": 3.2, "the_same_with_no_atom_moved_eV": 6.38, "element_as": "black P (space group Cmce; measured enthalpies usually start from red P or else from white P, which lies higher)", "change_of_net_moment_muB": 1.0}, "structure": {"cell": {"a": 6.163, "c": 12.914}, "sites": [["Ag", "2c", "1/3", "2/3", 0.25], ["Sc", "2a", 0, 0, 0.25], ["P", "4f", "1/3", "2/3", 0.6644], ["S", "12i", 0.0303, 0.3383, 0.6209]], "relaxed_in": "r²SCAN+rVV10", "starting_structure": "a measured one from the Crystallography Open Database"}, "ground_state": {"method": "r²SCAN+rVV10", "program": "dft", "energy_above_hull_meV_per_atom": 0, "magnetic_order": "none"}, "notes_on_the_results": {"notes": ["Relaxing moves the nearest atoms: 3 S by between 1.40 Å inwards and 0.10 Å outwards; 1 P by 0.08 Å inwards. The distances that shorten by 0.4 Å or more, to under 3.6 Å, are 1 S–S from 3.38 to 2.04 Å, 1 P–S from 3.39 to 2.18 Å, 1 S–S from 3.38 to 2.69 Å, 1 S–S from 3.75 to 3.27 Å, 1 S–S from 3.98 to 3.37 Å and 1 S–S from 5.12 to 3.48 Å. One further Ag atom moves by 0.7 Å.", "The crystal's gap in r²SCAN+rVV10 is 2.15 eV, and the vacancy leaves 1.0 electrons in it, about 0.4 eV above the valence band, and 1.0 empty states in it, about 1.2 eV above the valence band.", "A learned potential (PET-OMat) gave DFT its first guess. It also pushed the atoms around this vacancy to look for other minima, and the lowest that it reached in that way led DFT to the form that counts. Such a search can miss a still lower one. Two further starting structures for DFT had a new bond between two of the vacancy's anions, or one anion moved into the empty site. Those gave no clearly lower form. Also relaxed: the same site from the undistorted crystal, 2.38 eV higher (its largest move is P's 0.45 Å and its shortest new contact is S–S at 2.94 Å)."]}, "run_times": {"this_property": ["The learned potential PET-OMat, relaxations of a supercell with a vacancy (59 atoms, 1 defect position): 46 s on 16 vCPUs (AMD EPYC).", "r²SCAN+rVV10 relaxation in a fixed cell, 9 runs (9 k-points): from 36 s (60 atoms, 7 steps) to 84 s (59 atoms, 15 steps) on 16 vCPUs (AMD EPYC), summing to 9.3 min.", "r²SCAN+rVV10 single point, 14 runs: from 8 s (20 atoms, 27 k-points) to 59 s (59 atoms, 18 k-points, spin-polarised) on 16 vCPUs (AMD EPYC), summing to 7.8 min.", "Together these used 4.8 vCPU-hours.", "Its runs, timed or not, include those on the perfect crystal, but not any shared ones behind its element's energy."]}}